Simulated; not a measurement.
{"formula": "AlVO3", "space_group": "P2_1/m", "property": "dielectric response", "method": {"name": "r²SCAN+U (U = 1 eV on V) finite displacements for the vibrations and the Born charges, by forces and Berry phases, and HSE06 perturbation theory for the electronic permittivity, at 0 K, in its magnetic order and averaged over that order's domains", "program": "dft", "known_error": "In our tests of this method on magnetic insulators in which HSE06 gave a value, most of them with a U, the electronic permittivity was typically 5% from the measured one (12 crystals, whose mean errors reached 10%), and the static one typically 7% (15, many measured at room temperature, whose mean errors reached 21%)."}, "notes": ["Perturbation theory here doesn't take r²SCAN with spin, so the electronic permittivity is HSE06's, on the same structure.", "The indices and the reflectance, at normal incidence, hold well below the gap and above the vibrations, and the polarisability is by Clausius and Mossotti's relation. A single permittivity is a mean over directions, and the single index and the reflectance follow from the mean electronic permittivity. The principal indices are listed lowest first, and the birefringence is their spread.", "Tensors have x along a and y in the plane of a and b, and a Born tensor is that of the atom at its site's listed position, with a row for each direction of the field. An element's sites are numbered in the structure's order.", "The listed frequencies are harmonic, at Γ and transverse, with each degenerate set given once. Stability away from Γ wasn't calculated.", "The remaining notes are on the crystal's structure and ground state.", "In our tests on oxides, the gap in r²SCAN with a U missed measured ones by 0.5 eV on average, and was about as often too wide as too narrow.", "r²SCAN+U can choose the wrong magnetic order, or give one to a crystal that really has none."], "values": {"static_permittivity": 8.35, "electronic_permittivity": 3.59, "ionic_permittivity": 4.76, "refractive_index": 1.89, "principal_refractive_indices": [1.77, 1.945, 1.961], "birefringence": 0.191, "reflectance_below_the_gap": 0.095, "electronic_polarisability_Å3_per_formula_unit": 5.97, "static_permittivity_tensor": [[8.9, 0, 1.85], [0, 8.39, 0], [1.85, 0, 7.77]], "electronic_permittivity_tensor": [[3.78, 0, 0.06], [0, 3.85, 0], [0.06, 0, 3.14]], "born_charges_e": [{"site": "Al", "mean": 2.83, "tensor": [[2.5, 0, 0.29], [0, 2.58, 0], [0.4, 0, 3.42]]}, {"site": "V", "mean": 3.0, "tensor": [[3.56, 0, 0.06], [0, 3.67, 0], [0.04, 0, 1.78]]}, {"site": "O1", "mean": -1.95, "tensor": [[-2.28, 0, -0.21], [0, -2.14, 0], [-0.24, 0, -1.43]]}, {"site": "O2", "mean": -1.9, "tensor": [[-1.45, 0, -0.28], [0, -2.08, 0], [-0.44, 0, -2.16]]}, {"site": "O3", "mean": -1.99, "tensor": [[-2.33, 0, 0.13], [0, -2.03, 0], [0.23, 0, -1.61]]}], "infrared_active_frequencies_cm-1": [189, 191, 328, 338, 419, 450, 473, 515, 585, 641, 739, 809], "permittivity_that_each_adds": [0.31, 0.05, 0.04, 0.24, 0.45, 1.32, 0.98, 0.54, 0.42, 0.12, 0.06, 0.23], "other_optical_frequencies_cm-1": [213, 224, 286, 343, 344, 385, 393, 442, 502, 509, 530, 590, 633, 777, 865], "highest_polar_longitudinal_frequency_cm-1": 911}, "structure": {"cell": {"a": 5.028, "b": 3.107, "c": 7.105, "beta": 103.34}, "sites": [["Al", "2e", 0.1394, 0.25, 0.153], ["V", "2e", 0.2806, 0.25, 0.5867], ["O", "2e", 0.4559, 0.25, 0.3548], ["O", "2e", 0.8037, 0.25, 0.9485], ["O", "2e", 0.9592, 0.25, 0.3497]], "relaxed_in": "r²SCAN+U (U = 1 eV on V)", "starting_structure": "a calculated one from the Alexandria database"}, "ground_state": {"method": "r²SCAN+U", "program": "dft", "energy_above_hull_meV_per_atom": 94, "magnetic_order": "antiferromagnetic"}, "notes_on_the_results": {"notes": ["Of the 4.76 that the ions add to the mean permittivity, 1.32 comes from the vibration at 450 cm⁻¹ (kinetic energy 68% O and 26% Al), 0.98 from that at 473 cm⁻¹ (76% O and 23% V) and 0.54 from that at 515 cm⁻¹ (85% O and 15% V). The lowest vibration that adds 0.1 or more is at 189 cm⁻¹ (65% O, 22% V and 14% Al), and adds 0.31. The polar vibrations' mean frequency, weighted by what each adds and taken over inverse squares, is 398 cm⁻¹.", "The lowest optical vibration's kinetic energy is 65% O, 22% V and 14% Al, and the highest one's 75% O and 25% Al.", "The structure's symmetry forbids piezoelectricity.", "For comparison, the crystal was relaxed again and calculated wholly in PBEsol, with a U of 2.4 eV on V. Its volume there is 0.1% smaller. Its gap on the k-mesh is then 1.92 eV. That gives a mean electronic permittivity of 4.17 and a static one of 8.85, with the lowest vibration at 183 cm⁻¹. That relaxation, and any run in PBEsol with phonons or Berry phases, count in this record's times, but not in its values.", "The remaining notes are on the crystal's structure and ground state.", "Another structure of this formula, one from the Materials Project in space group R-3, lies 71 meV per atom below the crystal."]}, "run_times": {"this_property": ["r²SCAN+U finite-difference Γ-point phonons with their ground state (20 atoms, 72 k-points, spin-polarised): 6.8 min on 16 vCPUs (AMD EPYC).", "r²SCAN+U single point with Berry-phase polarisation, 31 runs (20 atoms, 120 k-points, spin-polarised): 13 to 34 s each on 16 vCPUs (AMD EPYC), summing to 14 min.", "HSE06 single point (20 atoms, 24 k-points, spin-polarised): 5.3 min on 16 vCPUs (AMD EPYC).", "HSE06 DFPT permittivity and Born charges with their ground state (20 atoms, 24 k-points, further k-points of its own for the field's response, spin-polarised): 3.0 min on 32 vCPUs (AMD EPYC).", "PBEsol+U single point, 4 runs (20 atoms, spin-polarised): from 10 s (24 k-points, light settings) to 16 s (40 k-points) on 4 vCPUs (AMD EPYC), summing to 49 s.", "PBEsol+U single point (20 atoms, 192 k-points, spin-polarised): 21 s on 16 vCPUs (AMD EPYC).", "PBEsol+U search for the lowest filling of the orbitals, 2 runs (20 atoms, 12 k-points, spin-polarised, light settings): 8 to 14 s each on 4 vCPUs (AMD EPYC).", "PBEsol+U relaxation (20 atoms, 40 k-points, spin-polarised, 5 steps): 18 s on 16 vCPUs (AMD EPYC).", "PBEsol+U single point with band energies, 2 runs (20 atoms, 192 k-points, spin-polarised): 26 s (bands at 155 k-points) and 26 s (bands at 90 k-points) on 16 vCPUs (AMD EPYC).", "PBEsol+U DFPT Γ-point phonons, permittivity and Born charges with their ground state (20 atoms, 72 k-points, further k-points of its own for the field's response, spin-polarised): 96 s on 16 vCPUs (AMD EPYC).", "Together these used 9.4 vCPU-hours."]}}